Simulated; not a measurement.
{"formula": "CsK2Sb2Br9", "space_group": "P-3m1", "property": "orbital make-up of the electronic states", "method": {"name": "r²SCAN+rVV10, with Löwdin's projections of the states", "program": "our DFT code", "known_error": "In our tests on 61 crystals, our DFT code and VASP agreed within 0.05 eV on a centre and 1 point on a share nine times in ten, but another choice of orbitals often changes a share by 10 to 60% of itself, and typically moves a centre by 0.1 eV, or by 0.3 for an early metal's d and 0.7 for a metal's p."}, "notes": ["Our DFT code projects the states on free atoms' orbitals, made orthogonal by Löwdin's method, and our own script averages over energy, so counts and shares are approximate.", "A shell's centre is the mean energy of the middle 80% of its filled states, over all its element's atoms, and its marks are the means around their 10% and 90% points. Its count includes its share of the bonds, so a formally empty shell has one too.", "Energies are from the valence-band top, and states are counted down to −17 eV. A shell may have gaps between its marks, so its centre is a mean and needn't be a level. Weight in a distant band can pull a mark far out, and the centre too.", "The shares of the highest filled and the lowest empty state are means over any states that are degenerate with them. Those within 0.3 eV can differ, since a flatter band nearby can outweigh that state.", "The rest of the states lies in shells that aren't named, such as most elements' outer s, or in no orbital, as between the atoms. Most metals' empty p shells aren't projected on, so their neighbours' counts and shares take in part of that weight.", "The empty d shell of Cs isn't projected on, so the other atoms' shares take in part of that weight.", "These states are calculated without spin–orbit coupling, which would split Br 4p, Cs 5p and Sb 5p.", "The remaining notes are on the crystal's structure and ground state.", "The gap of a halide in r²SCAN+rVV10 is typically 25 to 35% too narrow, by our tests.", "With spin–orbit coupling a gap in r²SCAN+rVV10 is usually too narrow, so it needn't be nearer the real one than the gap without."], "values": {"filled_shells": {"Cs 5p": {"electrons_per_atom": 6.0, "centre_eV": -7.96, "lower_mark_eV": -8.0, "upper_mark_eV": -7.9}, "K 3p": {"electrons_per_atom": 6.0, "centre_eV": -13.94, "lower_mark_eV": -14.0, "upper_mark_eV": -13.9}, "Sb 5s": {"electrons_per_atom": 1.9, "centre_eV": -8.08, "lower_mark_eV": -12.7, "upper_mark_eV": -0.7}, "Sb 5p": {"electrons_per_atom": 2.2, "centre_eV": null, "lower_mark_eV": null, "upper_mark_eV": -2.9}, "Br 4p": {"electrons_per_atom": 5.5, "centre_eV": -2.56, "lower_mark_eV": -4.4, "upper_mark_eV": -1.5}}, "shares_within_0.3_eV_of_the_valence_band_top_percent": {"Br 4p": 72, "Sb 5s": 25, "Sb 5p": 2, "the rest": 1}, "shares_within_0.3_eV_of_the_conduction_band_bottom_percent": {"Sb 5p": 64, "Br 4p": 25, "Sb 5s": 1, "the rest": 11}, "shares_of_the_highest_filled_state_percent": {"Br 4p": 72, "Sb 5s": 27, "the rest": 1}, "shares_of_the_lowest_empty_state_percent": {"Sb 5p": 67, "Br 4p": 22, "the rest": 11}}, "structure": {"cell": {"a": 7.762, "c": 9.549}, "sites": [["Cs", "1a", 0, 0, 0], ["K", "2d", "1/3", "2/3", 0.3452], ["Sb", "2d", "1/3", "2/3", 0.8076], ["Br", "3e", 0.5, 0, 0], ["Br", "6i", 0.1675, 0.8325, 0.655]], "relaxed_in": "r²SCAN+rVV10", "starting_structure": "a calculated one, made by putting other elements into a structure from the Materials Project or the Crystallography Open Database and relaxing it with the learned potential PET-OMat"}, "ground_state": {"method": "r²SCAN+rVV10", "program": "our DFT code", "energy_above_hull_meV_per_atom": 32, "magnetic_order": "none"}, "notes_on_the_results": {"notes": ["Part of Sb 5p lies far down, among the s bands, which pull its lower mark down to −14.2 eV, and can pull its centre too, which comes out at −5.29 eV, so neither is given as a value.", "The highest energy at which Cs 5p holds most of the states is −7.91 eV, and the next band begins 2.70 eV above that. The highest energy at which K 3p holds most of the states is −13.91 eV, and the next band begins 4.15 eV above that."]}, "run_times": {"this_property": ["Our DFT code, r²SCAN+rVV10 single point with density of states (14 atoms, 48 k-points, 486-point k-mesh for the density of states): 31 s on 16 vCPUs (Intel Xeon)."]}}